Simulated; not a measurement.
{"formula": "CaLuF5", "space_group": "C2/c", "property": "band gap", "method": {"name": "HSE06, without phonons or spin–orbit coupling, but for the values that name the coupling", "program": "dft"}, "notes": ["The change that spin–orbit coupling makes to the gap is from HSE06 made self-consistent with it.", "The remaining notes are on the crystal's structure and ground state.", "r²SCAN puts Lu's filled 4f levels above fluorine's 2p band, so a fluoride's gap can be too narrow in r²SCAN. In our tests two Lu fluorides' gaps lay 1.2 to 1.3 eV under those with Y in place of Lu, against 0.2 to 0.3 in HSE06."], "structure": {"cell": {"a": 4.164, "b": 15.061, "c": 5.478, "beta": 94.04}, "sites": [["Ca", "4e", 0, 0.1789, 0.25], ["Lu", "4e", 0, 0.4226, 0.25], ["F", "4e", 0, 0.8737, 0.25], ["F", "8f", 0.0031, 0.3068, -0.0028], ["F", "8f", 0.2393, 0.4593, 0.6092]], "relaxed_in": "r²SCAN", "starting_structure": "a guess, made by putting other elements into a structure that a learned potential had relaxed, and scaling its cell"}, "values": {"band_gap_eV": 9.39, "gap_type": "direct", "valence_top_at": "Γ", "conduction_bottom_at": "Γ", "least_direct_gap_eV": 9.39, "band_gap_with_spin_orbit_eV": 9.36, "least_direct_gap_with_spin_orbit_eV": 9.36}, "ground_state": {"method": "r²SCAN", "program": "dft", "energy_above_hull_meV_per_atom": 29, "band_gap_eV": 7.49, "magnetic_order": "none"}, "notes_on_the_results": {"on_the_method": {"known_error": "In our tests on 19 halides to which it gave over 6 eV, HSE06 was 2 eV narrower than the measured gap on average."}}, "run_times": {"this_property": ["HSE06 single point with band energies (14 atoms, 36 k-points, bands at 4 k-points): 17 s on 16 vCPUs (Intel Xeon).", "r²SCAN+SOC single point with band energies (14 atoms, 36 k-points, with a search for the band edges over many further k-points): 26 s on 16 vCPUs (Intel Xeon).", "HSE06+SOC single point with band energies (14 atoms, 36 k-points, bands at 1 k-point): 55 s on 16 vCPUs (AMD EPYC).", "Together these used 26 vCPU-minutes."]}}